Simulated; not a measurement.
{"formula": "Ba7PdAu4", "space_group": "Cm", "property": "relaxed structure and formation energy", "method": {"name": "r²SCAN", "program": "dft", "known_error": "On alloys and other crystals with few anions or none in our tests, it missed measured formation enthalpies by 0.05 eV per atom and volumes by 1.5% on average. Its competing phases and elements may have used any of our builds. Put on one zero, their energies agreed within 0.13 meV per atom in nine of ten, but about one magnetic run in fifty ended in another state."}, "notes": ["The values with spin–orbit coupling rest on a further run, with no atom moved. All the others leave it out.", "The hull is built from a list of measured and predicted phases of these elements, in the same method. Most of those were relaxed by a learned potential and then loosely by DFT, which in a few left the potential's cell as it was.", "In our tests the cohesive energies of 22 transition metals missed by 0.4 eV per atom on average, and a compound carries its elements' errors in proportion.", "The states at the Fermi level are averaged over about 0.1 eV.", "A label such as Ba1 counts that element's sites, in the structure's order.", "The formation energy is relative to bcc Ba, fcc Pd (ferromagnetic in r²SCAN, unlike the real metal; the moments lower that metal by about 10 meV per Pd atom) and fcc Au.", "Our list of phases has no other structure of this formula, so none was compared."], "structure": {"cell": {"a": 15.409, "b": 4.59, "c": 13.966, "beta": 104.7}, "sites": [["Ba", "2a", 0, 0, 0], ["Ba", "2a", 0.0753, 0, 0.5601], ["Ba", "2a", 0.2932, 0, 0.4166], ["Ba", "2a", 0.3832, 0, 0.7293], ["Ba", "2a", 0.5404, 0, 0.2754], ["Ba", "2a", 0.6918, 0, 0.8269], ["Ba", "2a", 0.7691, 0, 0.1355], ["Pd", "2a", 0.1518, 0, 0.2046], ["Au", "2a", 0.0377, 0, 0.7796], ["Au", "2a", 0.3369, 0, 0.9653], ["Au", "2a", 0.7367, 0, 0.5892], ["Au", "2a", 0.9183, 0, 0.3505]], "relaxed_in": "r²SCAN", "before_relaxation": {"source": "a calculated one from the Alexandria database", "space_group": "Cm", "cell": {"a": 15.553, "b": 4.631, "c": 14.113, "beta": 104.78}, "sites": [["Ba", "2a", 0, 0, 0], ["Ba", "2a", 0.073, 0, 0.56], ["Ba", "2a", 0.2916, 0, 0.4165], ["Ba", "2a", 0.381, 0, 0.7305], ["Ba", "2a", 0.5399, 0, 0.2759], ["Ba", "2a", 0.6898, 0, 0.8263], ["Ba", "2a", 0.7686, 0, 0.1355], ["Pd", "2a", 0.1513, 0, 0.2046], ["Au", "2a", 0.0356, 0, 0.779], ["Au", "2a", 0.335, 0, 0.9646], ["Au", "2a", 0.7356, 0, 0.5893], ["Au", "2a", 0.9171, 0, 0.3506]]}}, "values": {"formation_energy_eV_per_atom": -0.63, "energy_above_hull_meV_per_atom": 19, "cohesive_energy_eV_per_atom": 3.3, "band_gap_eV": 0.0, "states_at_fermi_level_per_eV_per_atom": 0.65, "unenhanced_sommerfeld_coefficient_mJ_per_K2_per_mol_of_atoms": 1.52, "density_g_per_cm3": 6.45, "volume_Å3_per_atom": 39.81, "magnetic_order": "none", "formation_energy_with_spin_orbit_eV_per_atom": -0.624, "band_gap_with_spin_orbit_eV": 0.0, "states_at_fermi_level_with_spin_orbit_per_eV_per_atom": 0.65, "dimensions_of_bonding": 3, "is_polar": true, "nearest_neighbours_Å": {"Ba–Pd": 3.17, "Ba–Au": 3.25}, "neighbours": {"Ba1": "1 Pd at 3.20 Å and 3 Au (1 at 3.27 and 2 at 3.35 Å)", "Ba2": "4 Au (1 at 3.26, 1 at 3.29 and 2 at 3.33 Å)", "Ba3": "1 Pd at 3.20 Å and 4 Au (2 at 3.28 and 2 at 3.59 Å)", "Ba4 and Ba6": "5 Au at 3.25 to 3.56 Å and 3 Ba at 4.17 to 4.23 Å", "Ba5": "2 Pd at 3.17 Å and 2 Au at 3.30 Å", "Ba7": "2 Pd at 3.22 Å, 3 Au (1 at 3.29 and 2 at 3.64 Å) and 1 Ba at 4.17 Å", "Pd": "6 Ba (2 at 3.17, 2 at 3.20 and 2 at 3.22 Å) [octahedron, angles 87 to 94°]", "Au1": "6 Ba (4 at 3.25, 1 at 3.26 and 1 at 3.27 Å) [octahedron, angles 84 to 96°]", "Au2 and Au3": "7 Ba at 3.33 to 3.64 Å", "Au4": "6 Ba (2 at 3.28, 2 at 3.29 and 2 at 3.30 Å) [octahedron, angles 86 to 96°]"}, "lowest_mixture_of_other_formulas": [{"formula": "Ba3Au2", "space_group": "R-3", "share_of_atoms": 0.417, "formation_energy_eV_per_atom": -0.657, "structure_is_from": "the Materials Project"}, {"formula": "BaAu", "space_group": "Pnma", "share_of_atoms": 0.333, "formation_energy_eV_per_atom": -0.789, "structure_is_from": "the Materials Project"}, {"formula": "Ba2Pd", "space_group": "R3m", "share_of_atoms": 0.25, "formation_energy_eV_per_atom": -0.452, "structure_is_from": "OQMD"}], "energy_above_that_mixture_meV_per_atom": 19}, "notes_on_the_results": {"notes": ["DFT reaches this structure both by itself and after a learned potential has taken the relaxation's first steps. No distortion of lower symmetry was looked for, except any that an order of spins or orbitals brings, so the crystal may be unstable against one.", "No lower state came from starting with parallel or opposed spins."]}, "run_times": {"relaxation_and_ground_state": ["The learned potential PET-MAD, first guess at the structure, which DFT may not use (12 atoms): 11 s on 4 vCPUs (AMD EPYC).", "r²SCAN single point, 3 runs (12 atoms): from 25 s (80 k-points, light settings) to 71 s (25 k-points, spin-polarised) on 4 vCPUs (AMD EPYC), summing to 2.7 min.", "r²SCAN single point, 11 runs (12 atoms, 80 k-points, spin-polarised, light settings): 19 to 30 s each on 16 vCPUs (AMD EPYC), summing to 4.7 min.", "r²SCAN relaxation, 3 runs (12 atoms): from 14 s (36 k-points, 4 steps) to 34 s (108 k-points, 6 steps) on 16 vCPUs (AMD EPYC), summing to 78 s.", "r²SCAN single point with band energies (12 atoms, 120 k-points, bands at 168 k-points): 42 s on 16 vCPUs (AMD EPYC).", "r²SCAN single point with density of states (12 atoms, 60 k-points, 480-point k-mesh for the density of states): 31 s on 16 vCPUs (AMD EPYC).", "r²SCAN+SOC single point with density of states (12 atoms, 60 k-points, 480-point k-mesh for the density of states): 2.5 min on 16 vCPUs (AMD EPYC).", "Together these used 2.8 vCPU-hours."]}}